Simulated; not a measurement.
{"formula": "C15H15NO2", "space_group": "P-1", "property": "effective masses", "method": {"name": "r²SCAN+rVV10 without spin–orbit coupling or phonons, as the bare bands' conductivity masses, averaged over each edge's carriers at 300 K", "program": "The DFT code and BoltzTraP2 26.3.1"}, "notes": ["A carrier's mass is the harmonic mean over directions.", "The distance to the next band is the least at one k-point, among the states within 0.1 eV of the edge.", "A density-of-states mass gives the effective density of states at 300 K, and can lie under the conductivity mass where a band isn't parabolic.", "Coordinates of k are in the reciprocal axes of the conventional cell."], "caution": "The crystal's structure or ground state is in some doubt; see the notes after the results.", "structure": {"cell": {"a": 7.467, "b": 8.308, "c": 10.453, "alpha": 80.01, "beta": 75.6, "gamma": 63.94}, "sites": [["C", "2i", 0.1179, 0.1302, 0.1839], ["C", "2i", 0.185, 0.9317, 0.2134], ["C", "2i", 0.1913, 0.8251, 0.1218], ["C", "2i", 0.2103, 0.209, 0.5897], ["C", "2i", 0.211, 0.3192, 0.6811], ["C", "2i", 0.2409, 0.8475, 0.3348], ["C", "2i", 0.243, 0.5309, 0.05], ["C", "2i", 0.2458, 0.6411, 0.148], ["C", "2i", 0.2857, 0.2441, 0.7953], ["C", "2i", 0.2866, 0.0184, 0.6259], ["C", "2i", 0.2965, 0.5623, 0.2706], ["C", "2i", 0.2963, 0.6634, 0.3626], ["C", "2i", 0.2967, 0.8999, 0.541], ["C", "2i", 0.3555, 0.9471, 0.747], ["C", "2i", 0.3561, 0.058, 0.8294], ["H", "2i", 0.0256, 0.7938, 0.7514], ["H", "2i", 0.0574, 0.5389, 0.5851], ["H", "2i", 0.0964, 0.1688, 0.0819], ["H", "2i", 0.1043, 0.5077, 0.0777], ["H", "2i", 0.1502, 0.8888, 0.0273], ["H", "2i", 0.1863, 0.0922, 0.4073], ["H", "2i", 0.2284, 0.1753, 0.1984], ["H", "2i", 0.2482, 0.5973, 0.9502], ["H", "2i", 0.2891, 0.3321, 0.8592], ["H", "2i", 0.3285, 0.4216, 0.2971], ["H", "2i", 0.3322, 0.5987, 0.4578], ["H", "2i", 0.3558, 0.7569, 0.5705], ["H", "2i", 0.3719, 0.3992, 0.0465], ["H", "2i", 0.4071, 0.8037, 0.7725], ["H", "2i", 0.4109, 0.0036, 0.9212], ["O", "2i", 0.1415, 0.4985, 0.6532], ["O", "2i", 0.1466, 0.2788, 0.4814], ["N", "2i", 0.2375, 0.9541, 0.4263]], "relaxed_in": "r²SCAN+rVV10", "starting_structure": "a measured one from the Crystallography Open Database"}, "values": {"electron_mass_mₑ": 5.2, "electron_masses_by_direction_mₑ": {"at 7° from [011]": 2.9, "at 17° from the normal to the bc plane": 5.0, "at 19° from [01−1]": 31}, "electron_density_of_states_mass_mₑ": 5.1, "effective_density_of_conduction_states_at_300_K_per_cm3": 2.9e+20, "conduction_bottom_at": "zone-boundary point k = (0, 0.5, 0.5)", "distance_to_the_next_conduction_band_eV": 0.12, "hole_mass_mₑ": 14, "hole_masses_by_direction_mₑ": {"at 29° from the normal to the bc plane": 9.1, "at 9° from [1−11]": 17, "at 16° from [110]": 21}, "hole_density_of_states_mass_mₑ": 10, "effective_density_of_valence_states_at_300_K_per_cm3": 8.2e+20, "valence_top_at": "near k = (−0.37, 0.22, 0.14)", "distance_to_the_next_valence_band_eV": 0.1}, "ground_state": {"method": "r²SCAN+rVV10", "program": "dft", "energy_above_hull_meV_per_atom": 159, "magnetic_order": "none"}, "notes_on_the_results": {"notes": ["The remaining notes are on the crystal's structure and ground state.", "In our tests on crystals of molecules, so narrow a gap in r²SCAN+rVV10 was typically 25 to 40% narrower than HSE06's, which may itself be too narrow."], "on_the_method": {"known_error": "We have no test on crystals of molecules or on bands as narrow as its electrons' and holes', whose masses depend strongly on the functional, and whose real carriers often hop as small polarons."}}, "run_times": {"this_property": ["r²SCAN+rVV10 single point with band energies, 5 runs (66 atoms, 18 k-points): from 8 s (bands at 1 k-point) to 68 s (bands at 320 k-points) on 16 vCPUs, summing to 2.9 min.", "BoltzTraP2, band interpolation and Boltzmann transport (66 atoms, 5 bands, 318 irreducible k-points): 3 s on 4 vCPUs (AMD EPYC).", "Together these used 47 vCPU-minutes."]}}